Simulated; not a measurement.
{"title": "Cu dissolved in β-W", "series": ["Cu in elemental metals, between the sites", "Cu in elemental metals, on the host's site", "Guests in β-W, between the sites", "Guests in β-W, on the host's site"], "method": "Plane-wave PAW DFT in our DFT code, in a neutral periodic cell of the ideal crystal, of fixed size, at 0 K, with no zero-point energy or spin–orbit coupling. The learned potential PET-OMat-S 1.0 proposed starting structures, and gives none of the values. r²SCAN relaxed them with quicker settings: a 2×2×2 k-mesh, a smearing of 0.2 eV, coarser grids, larger cores for a host's late metals, and plane waves that fade out around 390 eV. r²SCAN's energies are single points at those structures, on a 5×5×5 mesh (interpolated from a coarser one) with that cutoff at 450 eV and a search for lower electronic and magnetic states, and are extrapolated from a smearing of 0.1 eV to none. PBEsol, RPBE and optB86b-vdW gave single points on the coarse mesh, with spin only where r²SCAN has moments and with those structures stretched to each one's own lattice, and take r²SCAN's correction for the mesh.", "definitions": "A solution energy is that of putting one guest atom in the crystal, and is positive where that costs energy. The guest comes from face-centred cubic Cu. A removed host atom joins the host. A relaxation volume is by how much the defect would swell a free crystal, from the cell's pressure. The strain energy is roughly what that swelling would take off the solution energy, and hasn't been taken off. A route's highest saddle includes the making of any vacancy, and so is its activation energy in equilibrium, along its easiest direction. Routes and sites that aren't listed aren't compared, and may be lower.", "known_errors": "These solution energies haven't been checked against measurements. Fast diffusers' activation energies in Ti and Zr were on average 24% off the measured ones. That misses our mark for the values. In metals, solutes' activation energies by vacancies were on average 6% off the measured ones, and their differences 74%. That misses our mark for the differences. In tests, a final mesh 1.6 times as dense moved 9 solution energies by 0.03 eV on average (0.9% of their size, and 0.06 eV at most). Cells of twice the size moved 15 solution energies by 0.05 eV on average (1.4% of their size, and 0.19 eV at most). VASP in our DFT code's place moved 9 solution energies by 0.01 eV on average (0.3% of their size, and 0.03 eV at most).", "host": {"name": "β-W", "structure": "A15 (the β phase)", "space_group": "Pm-3n (223)", "r²SCAN lattice constants, Å": [5.054, 5.054, 5.054], "r²SCAN bulk modulus, GPa": 314, "supercell": "128 sites, at least 14.29 Å from their images"}, "sites": {"on the W site": {"solution energy, eV": {"r²SCAN": 1.23, "PBEsol": 1.1, "RPBE": 1.19, "optB86b-vdW": 1.13}, "agreement": "r²SCAN, PBEsol, RPBE and optB86b-vdW put it from 1.10 to 1.23 eV, a spread of 11% of r²SCAN's value.", "in r²SCAN": {"guest's nearest atoms' distances, Å": {"W": [2.79, 2.79, 2.79, 2.79, 2.79, 2.79, 2.79, 2.79, 2.79, 2.79, 2.79, 2.79]}, "guest's Bader charge, e": -0.46, "guest's Bader volume, Å³": 12.6, "guest's moment, μB": 0.0, "relaxation volume, Å³": -5.1, "those distances in the perfect crystal, Å": {"W": [2.83, 2.83, 2.83, 2.83, 2.83, 2.83, 2.83, 2.83, 2.83, 2.83, 2.83, 2.83]}, "guest's distance from the site, Å": 0.0, "largest move of a host atom, Å": 0.04, "strain energy of the fixed cell, eV": 0.01, "atoms around the guest (x y z from it, Å)": "W -2.49 -1.26 0.00; W 2.49 -1.26 0.00; W 2.49 1.26 0.00; W -1.26 0.00 -2.49; W -2.49 1.26 0.00; W 1.26 0.00 2.49; W 1.26 0.00 -2.49; W 0.00 -2.49 1.26; W 0.00 -2.49 -1.26; W 0.00 2.49 -1.26; W 0.00 2.49 1.26; W -1.26 0.00 2.49", "each Wyckoff site's energy over the lowest, with the quicker settings, eV": [["2a", 0.0], ["6c", 0.7]]}}, "added, as an interstitial": {"solution energy, eV": {"r²SCAN": 6.02, "PBEsol": 5.85, "RPBE": 5.79, "optB86b-vdW": 5.75}, "agreement": "r²SCAN, PBEsol, RPBE and optB86b-vdW put it from 5.75 to 6.02 eV, a spread of 4% of r²SCAN's value.", "in r²SCAN": {"form": "The guest lies off the sites, 1.78 Å from the nearest.", "guest's nearest atoms' distances, Å": {"W": [2.23, 2.23, 2.23, 2.35, 2.35]}, "guest's Bader charge, e": -0.8, "guest's Bader volume, Å³": 11.6, "guest's moment, μB": 0.0, "relaxation volume, Å³": 15.9, "atoms around the guest (x y z from it, Å)": "W -0.01 1.57 -1.58; W 1.57 -0.01 1.58; W -1.58 -1.58 0.00; W 1.35 -1.36 -1.36; W -1.36 1.35 1.36; W 1.25 2.52 1.28; W 2.52 1.25 -1.28; W -2.53 1.27 -1.26; W -1.27 -1.29 -2.52; W 1.28 -2.54 1.26; W -1.28 -1.27 2.53", "strain energy of the fixed cell, eV": 0.12}}}, "compared": {"lowest of these sites": {"r²SCAN": "W site", "PBEsol": "W site", "RPBE": "W site", "optB86b-vdW": "W site"}, "each route's highest saddle over the guest on its lowest site, eV": {"as an interstitial": {"r²SCAN": 5.32, "PBEsol": 5.3, "RPBE": 5.14, "optB86b-vdW": 5.17}, "by vacancies": {"r²SCAN": 6.67, "PBEsol": 6.57, "RPBE": 6.17, "optB86b-vdW": 6.32}}, "lowest of these routes": {"r²SCAN": "as an interstitial", "PBEsol": "as an interstitial", "RPBE": "as an interstitial", "optB86b-vdW": "as an interstitial"}}, "run_times": ["r²SCAN relaxation of the perfect supercell, in our DFT code (128 atoms): 149 s on 16 vCPUs (AMD EPYC).", "r²SCAN single points at the full cutoff, on the fine mesh with a search for lower electronic states, and on the coarse mesh, in our DFT code, 5 runs (128 to 129 atoms): 1,072 to 2,017 s each on 16 vCPUs (AMD EPYC, Intel Xeon).", "single points in PBEsol, RPBE, optB86b-vdW, in our DFT code, 3 runs (128 to 129 atoms): 197 to 1,237 s each on 8 vCPUs (AMD EPYC).", "relaxations of a reference crystal or molecule in each functional, in our DFT code, 6 runs (1 to 8 atoms): 5 to 18 s each on 8 vCPUs (AMD EPYC).", "a search for single sites' forms with the learned potential PET-OMat-S 1.0, which only proposes structures (128 atoms): 61 s on 4 vCPUs (Intel Xeon).", "r²SCAN relaxations of one site, in our DFT code (128 atoms): 388 s on 8 vCPUs (AMD EPYC).", "a search for forms and paths with the learned potential PET-OMat-S 1.0, which only proposes structures (129 atoms): 460 s on 8 vCPUs (AMD EPYC).", "a stretch of the search for the lowest path, which is many r²SCAN relaxations and elastic bands, in our DFT code, 2 runs (129 atoms): 1,951 to 3,060 s each on 16 vCPUs (AMD EPYC)."]}